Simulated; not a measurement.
{"formula": "LaNbO4", "space_group": "I4_1/a", "property": "point defect", "of": {"defect": "V on Nb's site"}, "method": {"name": "HSE06 supercell at one k-point, with the atoms held where r²SCAN left them after a search in PBEsol, and corrected for its size", "program": "VASP 6.6.1, with our DFT code for the band gap and the permittivities, and pydefect 0.10.1 for the correction", "known_error": "Twelve levels of V to Ni in five semiconductors, none an oxide or halide, lay 0.2 eV too near the valence band on average and up to 0.75."}, "notes": ["Charges from +4 to −2 were calculated, in a supercell of 60 atoms whose images lie 10.3 Å apart. There, at one mean-value k-point, away from Γ, VASP relaxed 29 defect structures with PBEsol, and then, with r²SCAN, the best at each charge that the defect held. A relaxation stops, often at its first step in the second functional, once it is predicted to gain under 4 meV more in the first or 8 meV in the second, and that gain is counted. One that runs out of steps may have up to 50 meV left. The size correction (after Kumagai and Oba) uses a static permittivity of 13.6 to 18.4 by axis.", "VASP then ran HSE06 on six of the defect's structures and on the perfect cell, with the atoms held. Those are the states that were stable in r²SCAN or might become so, and the hybrid hasn't tested any other charge. The valence-band top is the perfect cell's highest level, moved by r²SCAN's step from its k-point to the true top, and the gap of 5.8 eV is HSE06's by our DFT code.", "Where V has a partly filled d or f shell, its levels are less sure, since its structures and spins are r²SCAN's, and a hybrid too can misplace such a shell.", "An electron that might trap itself beside it wasn't sought. This V has no valence electron left to give once the defect's charge is 0, so at +2 the further holes are on the host's atoms, some of which may have formed a new bond. Only the nearest neighbours are listed, so longer bonds may be left out.", "The remaining notes are on the crystal's structure and ground state.", "In a wide-gap oxide of Ti, V, Nb, Ta, Mo or W, the gap in r²SCAN is typically 0 to 15% below the measured edge of absorption, by our tests."], "caution": "Some of these results are doubtful; see the notes after them.", "values": {"host_band_gap_eV": 5.78, "stable_charges": [2, 0, -1, -2], "transition_levels": [{"charges": "+2/0", "above_valence_band_eV": 0.76, "below_conduction_band_eV": 5.02}, {"charges": "0/-1", "above_valence_band_eV": 3.8, "below_conduction_band_eV": 1.97}, {"charges": "-1/-2", "above_valence_band_eV": 4.34, "below_conduction_band_eV": 1.44}]}, "structure": {"origin_choice": 2, "cell": {"a": 5.406, "c": 11.625}, "sites": [["La", "4a", 0, 0.25, 0.125], ["Nb", "4b", 0, 0.25, 0.625], ["O", "16f", 0.1609, 0.0067, 0.7109]], "relaxed_in": "r²SCAN", "starting_structure": "a calculated one from the Materials Project"}, "ground_state": {"method": "r²SCAN", "program": "our DFT code", "energy_above_hull_meV_per_atom": 0, "magnetic_order": "none"}, "notes_on_the_results": {"notes": ["As the Fermi level rises through the gap, the defect's charge goes from +2 to 0, then −1, then −2. (+2/0) lies 0.76 eV above the valence-band top and 5.02 eV below the conduction-band bottom. It takes more than one electron at once (negative U), and there the charge +1 lies 0.41 eV higher. (0/−1) lies 3.80 eV above the valence-band top and 1.97 eV below the conduction-band bottom. (−1/−2) lies 4.34 eV above the valence-band top and 1.44 eV below the conduction-band bottom.", "Counting from the valence-band top, the study from r²SCAN's energies, in the same gap, has (+2/0) at 0.64 eV; (0/−1) at 4.23 eV; (−1/−2) at 4.56 eV.", "At a charge of 0, it has 4 O at 1.74 Å, where Nb had 4 O at 1.87 Å. At a charge of −1, with one unpaired electron and 96% of the atoms' spin on one V, it has 4 O at 1.82 Å, where Nb had 4 O at 1.87 Å. At a charge of −2, with two unpaired electrons and 97% of the atoms' spin on one V, it has 4 O at 1.93 Å, where Nb had 4 O at 1.87 Å. At a charge of +2, it has 5 O at 1.68 to 1.89 Å, where Nb had 4 O at 1.87 Å, and lies 0.7 Å off the site, and one O atom has moved 1.1 Å towards the defect's site.", "At a charge of +1, HSE06 leaves a force of 1.0 eV/Å, net of any in the perfect cell, on an atom of a localised state that misses being stable by 0.41 eV, so that state might gain up to some tenths of an eV by relaxing.", "In the study in r²SCAN, but for the move of the valence-band top to HSE06's, the last hole at a charge of +2 is bound hardly more deeply, if at all, than one that traps itself in the perfect crystal, which gains 0.49 eV with its self-interaction avoided. So it may belong or pass to the host, and that charge may not be stable. In such a compound of Nb, HSE06's gap may be too wide as well as too narrow, and the levels' depths err with it."]}, "run_times": {"this_property": ["Our DFT code, r²SCAN single point (12 atoms, 75 k-points): 7 s on 4 vCPUs (AMD EPYC).", "Our DFT code, HSE06 single point with band energies (12 atoms, 32 k-points, bands at 4 k-points): 38 s on 16 vCPUs (AMD EPYC).", "Our DFT code, r²SCAN single point with band energies (12 atoms, 128 k-points, bands at 4 k-points): 9 s on 4 vCPUs (AMD EPYC).", "Our DFT code, r²SCAN DFPT Γ-point phonons, permittivity and Born charges with their ground state (12 atoms, 75 k-points, further k-points of its own for the field's response): 29 s on 16 vCPUs (AMD EPYC).", "pydefect, finite-size charge corrections, 39 runs: 2 to 6 s each on 4 vCPUs (AMD EPYC), summing to 1.7 min.", "Its runs, timed or not, include those on the perfect crystal, and the semilocal search for the defect's structures."]}}